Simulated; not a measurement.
{"formula": "CdZnTe2", "space_group": "P3m1", "property": "surface energy and band edges", "of": {"face": "(1 1 -2 0)", "termination": "CdZnTe2, with CdZnTe2 at 2.22 Å beneath it as cut"}, "method": {"name": "r²SCAN+rVV10 on a slab, with HSE06 for the band edges that are marked so", "program": "dft", "known_error": "In our tests on ten faces, ionisation energies were on average 0.4 eV off in HSE06 and 0.8 in r²SCAN, and up to 1.1 and 1.7 too low (MgO), and seven faces' affinities 0.3 and 0.4 eV off on average, and up to 0.9 and 1.2; the surface energy is untested."}, "notes": ["The cut breaks 3.5 Cd–Te (2.79 Å) and 3.5 Zn–Te (2.69 Å) bonds per nm², for the two new faces together.", "The slab is bare and stoichiometric. A learned potential (PET-OMat) chose its cut and starting positions, from which r²SCAN+rVV10 relaxed it, with its middle held. A reconstruction may have been missed.", "The remaining notes are on the crystal's structure and ground state.", "The gap in r²SCAN+rVV10 is typically 20 to 30% too narrow, by our tests.", "With spin–orbit coupling a gap in r²SCAN+rVV10 is usually too narrow, so it needn't be nearer the real one than the gap without."], "structure": {"cell": {"a": 4.434, "c": 7.355}, "sites": [["Cd", "1a", 0, 0, 0], ["Zn", "1b", "1/3", "2/3", 0.4924], ["Te", "1a", 0, 0, 0.3819], ["Te", "1b", "1/3", "2/3", 0.8508]], "relaxed_in": "r²SCAN+rVV10", "starting_structure": "a calculated one from the Alexandria database", "slab": {"atoms": 40, "thickness_A": 22.2, "surface_cell": {"a": 7.36, "b": 7.68, "gamma": 90.0}}}, "values": {"surface_energy_J_per_m2": 0.32, "ionisation_energy_eV": 5.27, "electron_affinity_eV": 4.02, "ionisation_energy_hse06_eV": 5.51, "electron_affinity_hse06_eV": 3.82, "gap_at_face_eV": 1.25, "tensile_surface_stress_averaged_over_directions_N_per_m": 0.4, "outer_atoms_move_out_from_slab_middle_A": {"Cd": -0.48, "Zn": -0.67, "Te": {"least": -0.06, "greatest": 0.4}}}, "ground_state": {"method": "r²SCAN+rVV10", "program": "dft", "energy_above_hull_meV_per_atom": 25, "magnetic_order": "none"}, "notes_on_the_results": {"notes": ["The values leave out spin–orbit coupling, which takes the crystal's gap from 1.25 to 0.98 eV, and can move both band edges.", "The remaining notes are on the crystal's structure and ground state.", "Another structure of this formula, one from the Materials Project in space group I-42d, lies 22 meV per atom below the crystal."]}, "run_times": {"this_property": ["The learned potential PET-OMat, first guess at the structure, which DFT may not use (4 atoms): 12 s on 4 vCPUs (Intel Xeon).", "The learned potential PET-OMat, screening and relaxations of candidate slabs, 3 runs (at most 128 atoms): from 29 s (1 face) to 2.5 min (12 faces) on 16 vCPUs, summing to 3.8 min.", "r²SCAN+rVV10 relaxation in a fixed cell, 8 runs (cell with vacuum): from 20 s (16 atoms, 12 k-points, 6 steps) to 2.4 min (64 atoms, 9 k-points, 5 steps) on 16 vCPUs (AMD EPYC), summing to 9.1 min.", "r²SCAN+rVV10 single point, 17 runs: from 18 s (24 atoms, 15 k-points, cell with vacuum) to 5.8 min (64 atoms, 42 k-points, cell with vacuum) on 16 vCPUs (AMD EPYC), summing to 28 min.", "r²SCAN+rVV10 single point, 7 runs: from 9 s (4 atoms, 99 k-points) to 40 s (28 atoms, 4 k-points, cell with vacuum) on 4 vCPUs (AMD EPYC), summing to 2.5 min.", "r²SCAN+rVV10 single point with band energies, 4 runs (cell with vacuum): from 53 s (24 atoms, 15 k-points, bands at 26 k-points) to 3.4 min (64 atoms, 12 k-points, bands at 14 k-points) on 16 vCPUs (AMD EPYC), summing to 9.1 min.", "r²SCAN+rVV10 single point with band energies, 2 runs (4 atoms, bands at 1 k-point): 7 s (144 k-points) and 7 s (75 k-points) on 4 vCPUs (AMD EPYC).", "HSE06 single point (4 atoms, 144 k-points): 12 s on 16 vCPUs (AMD EPYC).", "HSE06 single point, 2 runs (cell with vacuum): 4.3 min (16 atoms, 6 k-points) and 16 min (28 atoms, 4 k-points) on 16 vCPUs (AMD EPYC).", "HSE06 single point, 2 runs (48 atoms, 4 k-points, cell with vacuum): 32 to 57 min each on 32 vCPUs (AMD EPYC).", "Together these used 66 vCPU-hours.", "These runs were for 5 cuts of its faces together."]}}